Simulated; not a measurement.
{"title": "The resistivity that PtSi's own point defects add", "method": "Plane-wave PAW DFT, at 570 eV with a Fermi–Dirac smearing of 0.1 eV. In a small cell of 64 sites, PBEsol relaxed each defect from one or more shaken starts with no symmetry, and the lowest end was searched for lower electronic and magnetic states in each functional but LAK, which is run without spin, and only where PBEsol finds no moment. A moment that gains under 0.01 eV is dropped. That form, and up to two within 0.2 eV of it, were then relaxed with their symmetry held in a large cell of 192 sites at the crystal's own lattice, which chose between them. The resistivity is that of a lone defect in the infinite metal, to all orders in the large cell's self-consistent potential (on 3×3×3 k-points), and is averaged over its equivalent sites and orientations. One at.% is one defect for each 100 of the crystal's atoms. r²SCAN, RPBE and LAK take the same structure, scaled to their own volume of the crystal. It's the cold, dilute limit, with no phonons, clusters or Kondo effect, and with no spin–orbit coupling unless that is named.", "our tests": "In our r²SCAN tests on about ten symmetric defects in six good metals, a denser mesh or a smearing of 0.04 eV changed the resistivity by at most 2%, and a cell of half the size by at most 4% (or 5% for one very weak scatterer). On 28 impurities' places, about twice as many fresh starts of the same kinds found nothing lower by more than about 0.01 eV, but other kinds of start often did. The functionals' spread is no bound on the error.", "lab check": "This method passed its lab check on elemental metals. The main method differed from the measured residual resistivities of 67 solutes and vacancies, in 12 elemental metals, by 30% on average, where our limit for passing is 35%. The 6 vacancies were off by a factor of 1.6 on average (5 too high), and the 12 solutes in cobalt by a factor of 1.6 on average (11 too low). The worst was a magnetic solute, too low by a factor of 4.9 in r²SCAN, but within a quarter in three other functionals. The main method differed from 6 less certain values, among them Ru's only two, by a factor of 2.3 on average. We found no measurement for Rh, Ir or a compound.", "host": {"formula": "PtSi", "structure": "MnP type", "space group": "Pnma (62)", "a, b and c in PBEsol, Å": [5.58, 3.608, 5.919], "note": "In r²SCAN this crystal distorted by about 0.1 Å throughout its point defects' cells, so PBEsol relaxes it, and the other functionals only take that structure. In our separate runs the perfect crystal also has imaginary harmonic phonons in r²SCAN and RPBE, and very slight ones in PBEsol, though they hadn't converged with their meshes."}, "defects": [{"defect": "Si between the sites", "the added resistivity in the dilute limit, in µΩ·cm per at.%, as a mean over directions": {"PBEsol": 48.1, "r²SCAN": 47.6, "RPBE": 49.1, "LAK": 47.8}, "the methods' range, as % of their mean": 3, "that resistivity along each axis, in PBEsol": {"a": 48.5, "b": 43.8, "c": 51.9}, "that resistivity from the small cell, in PBEsol": {"relaxed": 51.2, "relaxed, with spin–orbit coupling": 55.2}, "the relaxed defect, in PBEsol": {"nearest atoms' distances from it, Å (and those of their sites in the perfect crystal)": ["1 Si at 2.20 (1.89)", "1 Si at 2.24 (1.87)", "1 Pt at 2.28 (1.48)", "1 Pt at 2.34 (2.06)", "1 Pt at 2.55 (2.16)", "1 Si at 2.59 (2.71)"], "largest move of a host atom, Å": 0.8, "swelling of the crystal at a fixed number of sites, Å³, from the stress": 22.0}, "search": {"starts": 5, "of which ended in this form": 2, "next lowest ends, in PBEsol": [{"eV higher, in the small cell": 0.25, "nearest atoms": {"Si": 4, "Pt": 5}, "shortest distance, Å": 2.27}]}, "doubts": ["Some of these results are doubtful; see the notes after them."], "notes_on_the_results": {"doubts": ["A host atom has moved 0.80 Å from its site, so the name says only how the defect began, and the method is less reliable for it."]}}, {"defect": "Pt between the sites", "the added resistivity in the dilute limit, in µΩ·cm per at.%, as a mean over directions": {"PBEsol": 25.3, "r²SCAN": 25.3, "RPBE": 24.6, "LAK": 25.7}, "the methods' range, as % of their mean": 4, "that resistivity along each axis, in PBEsol": {"a": 27.3, "b": 19.4, "c": 29.2}, "that resistivity from the small cell, in PBEsol": {"relaxed": 22.6, "relaxed, with spin–orbit coupling": 25.2}, "the relaxed defect, in PBEsol": {"nearest atoms' distances from it, Å (and those of their sites in the perfect crystal)": ["1 Si at 2.30 (2.04)", "1 Si at 2.30 (2.05)", "1 Si at 2.31 (1.97)", "1 Si at 2.32 (2.15)", "1 Pt at 2.69 (2.43)", "1 Pt at 2.70 (2.47)", "1 Pt at 2.72 (2.46)", "1 Pt at 2.72 (2.49)", "1 Pt at 2.76 (2.63)", "1 Pt at 2.80 (2.64)"], "largest move of a host atom, Å": 0.39, "swelling of the crystal at a fixed number of sites, Å³, from the stress": 21.8, "Bader charge, e": -1.54, "host atoms' median Bader charges, e": {"Si": 1.14, "Pt": -1.14}}, "search": {"starts": 4, "of which ended in this form": 4}, "doubts": ["Some of these results are doubtful; see the notes after them."], "notes_on_the_results": {"doubts": ["Even the large cell's outer half moves by 0.04 Å (rms), where under 0.01 is usual, so the defect's resistivity and energy may depend on the cell.", "In PBEsol, r²SCAN, RPBE and LAK the program warns that the defect's disturbance fills the supercell."]}}, {"defect": "a vacancy on the Si site", "the added resistivity in the dilute limit, in µΩ·cm per at.%, as a mean over directions": {"PBEsol": 16.5, "r²SCAN": 16.8, "RPBE": 17.6, "LAK": 17.7}, "the methods' range, as % of their mean": 7, "that resistivity along each axis, in PBEsol": {"a": 15.8, "b": 15.1, "c": 18.7}, "that resistivity from the small cell, in PBEsol": {"relaxed": 18.5, "with the host's atoms left on their sites": 24.5, "relaxed, with spin–orbit coupling": 20.8}, "the relaxed defect, in PBEsol": {"nearest atoms' distances from the empty site, Å (and those of their sites in the perfect crystal)": ["1 Pt at 2.41 (2.42)", "2 Pt at 2.51 (2.44)", "1 Pt at 2.58 (2.53)", "2 Pt at 2.64 (2.64)", "2 Si at 2.70 (2.86)"], "largest move of a host atom, Å": 0.16, "swelling of the crystal at a fixed number of sites, Å³, from the stress": -7.6}, "search": {"starts": 1}}, {"defect": "a vacancy on the Pt site", "the added resistivity in the dilute limit, in µΩ·cm per at.%, as a mean over directions": {"PBEsol": 36.7, "r²SCAN": 36.6, "RPBE": 36.6, "LAK": 37.2}, "the methods' range, as % of their mean": 2, "that resistivity along each axis, in PBEsol": {"a": 36.7, "b": 26.4, "c": 46.9}, "that resistivity from the small cell, in PBEsol": {"relaxed": 35.0, "with the host's atoms left on their sites": 21.9, "relaxed, with spin–orbit coupling": 37.6}, "the relaxed defect, in PBEsol": {"nearest atoms' distances from the empty site, Å (and those of their sites in the perfect crystal)": ["1 Si at 2.23 (2.53)", "1 Si at 2.24 (2.42)", "2 Si at 2.24 (2.44)", "2 Si at 2.59 (2.64)"], "largest move of a host atom, Å": 0.3, "swelling of the crystal at a fixed number of sites, Å³, from the stress": -7.7}, "search": {"starts": 1}}, {"defect": "Si on the Pt site", "the added resistivity in the dilute limit, in µΩ·cm per at.%, as a mean over directions": {"PBEsol": 49.4, "r²SCAN": 47.9, "RPBE": 51.0, "LAK": 48.2}, "the methods' range, as % of their mean": 6, "that resistivity along each axis, in PBEsol": {"a": 46.5, "b": 44.4, "c": 57.3}, "that resistivity from the small cell, in PBEsol": {"relaxed": 50.2, "with the host's atoms left on their sites": 48.1, "relaxed, with spin–orbit coupling": 54.0}, "the relaxed defect, in PBEsol": {"nearest atoms' distances from it, Å (and those of their sites in the perfect crystal)": ["2 Si at 2.36 (2.34)", "1 Si at 2.46 (2.30)", "1 Si at 2.47 (2.61)", "1 Pt at 2.57 (2.79)", "2 Si at 2.75 (2.68)", "1 Pt at 2.84 (2.86)"], "largest move of a host atom, Å": 0.23, "distance from the site's middle, Å": 0.24, "swelling of the crystal at a fixed number of sites, Å³, from the stress": 3.2, "Bader charge, e": 0.31, "host atoms' median Bader charges, e": {"Si": 1.12, "Pt": -1.12}}, "search": {"starts": 1}}, {"defect": "Pt on the Si site", "the added resistivity in the dilute limit, in µΩ·cm per at.%, as a mean over directions": {"PBEsol": 18.6, "r²SCAN": 18.7, "RPBE": 19.0, "LAK": 19.4}, "the methods' range, as % of their mean": 4, "that resistivity along each axis, in PBEsol": {"a": 18.3, "b": 16.4, "c": 21.0}, "that resistivity from the small cell, in PBEsol": {"relaxed": 20.2, "with the host's atoms left on their sites": 29.7, "relaxed, with spin–orbit coupling": 23.1}, "the relaxed defect, in PBEsol": {"nearest atoms' distances from it, Å (and those of their sites in the perfect crystal)": ["2 Si at 2.46 (2.77)", "1 Pt at 2.67 (2.49)", "2 Pt at 2.69 (2.41)", "1 Pt at 2.71 (2.46)", "2 Pt at 2.80 (2.73)"], "largest move of a host atom, Å": 0.31, "distance from the site's middle, Å": 0.12, "swelling of the crystal at a fixed number of sites, Å³, from the stress": 1.5, "Bader charge, e": -0.62, "host atoms' median Bader charges, e": {"Si": 1.13, "Pt": -1.13}}, "search": {"starts": 1}}], "off its composition": {"about": "The host's chemical potentials are those of dilute vacancies and antisites (and of any self-interstitials that were calculated) at a low temperature. An excess is held by the commonest of them, as long as that has under 2% of its sites at 400 °C. Near that limit, or near a switch, several defects share it. In our tests the given value was then up to 45% off at that limit, and up to severalfold or more at a switch. No second phase is allowed for, so a real compound may not get that far off its composition.", "energies of formation at the exact composition, eV": {"Si between the sites": {"PBEsol": 4.41, "r²SCAN": 4.39, "RPBE": 3.92}, "Pt between the sites": {"PBEsol": 2.87, "r²SCAN": 2.97, "RPBE": 2.67}, "a vacancy on the Si site": {"PBEsol": 0.48, "r²SCAN": 0.28, "RPBE": 0.29}, "a vacancy on the Pt site": {"PBEsol": 0.48, "r²SCAN": 0.28, "RPBE": 0.29}, "Si on the Pt site": {"PBEsol": 2.05, "r²SCAN": 2.01, "RPBE": 1.76}, "Pt on the Si site": {"PBEsol": 1.48, "r²SCAN": 1.64, "RPBE": 1.51}}, "an excess of Pt": {"is held by": {"PBEsol": "a vacancy on the Si site", "r²SCAN": "a vacancy on the Si site", "RPBE": "a vacancy on the Si site"}, "added resistivity in the dilute limit, µΩ·cm for each at.% more Pt": {"PBEsol": 33.0, "r²SCAN": 33.6, "RPBE": 35.2}}, "an excess of Si": {"is held by": {"PBEsol": "a vacancy on the Pt site", "r²SCAN": "a vacancy on the Pt site", "RPBE": "a vacancy on the Pt site"}, "added resistivity in the dilute limit, µΩ·cm for each at.% more Si": {"PBEsol": 73.4, "r²SCAN": 73.2, "RPBE": 73.2}}}, "series": ["The resistivity of compounds for wiring that are off their composition", "The resistivity of self-interstitials in conductors for wiring", "The resistivity of vacancies in conductors for wiring", "The resistivity of antisites in conductors for wiring"], "structures, in PBEsol": {"crystal": {"primitive vectors, Å": [[0.0, -3.6078, 0.0], [-5.5804, 0.0, 0.0], [0.0, 0.0, -5.9187]], "atoms, Å": ["Si -1.7996 -2.7058 -2.4607", "Si -3.7808 -0.9019 -3.4579", "Si -4.5898 -2.7058 -0.4986", "Si -0.9906 -0.9019 -5.42", "Pt -2.8051 -2.7058 -4.7822", "Pt -2.7753 -0.9019 -1.1365", "Pt -0.0149 -2.7058 -4.0958", "Pt -5.5654 -0.9019 -1.8229"], "supercell, in primitive vectors": [[-3, 2, 0], [-3, -2, 0], [3, 0, 2]]}, "Si between the sites": {"place in the crystal, Å": [0.009, -1.249, -3.85], "nearest atoms, from there": ["Si 0 0 0", "Si -1.101 0.724 -1.762", "Si 2.183 0.357 0.342", "Pt 0.064 -2.247 -0.365", "Pt -0.088 0.589 2.261", "Pt -0.064 2.536 -0.233", "Si -1.663 -1.473 1.323", "Si 0.963 -1.586 -2.557", "Si -1.863 2.184 1.398", "Pt -2.775 -1.492 -0.929", "Pt 2.871 -1.546 -0.962", "Si 0.987 2.181 -2.57", "Pt 2.803 2.237 -0.956", "Pt -2.884 2.182 -0.948", "Si 0.952 -1.412 3.346", "Si -3.737 0.316 0.383", "Pt 2.758 0.308 2.683", "Pt 0.022 0.276 -3.867", "Si 1.937 -3.379 0.464", "Pt -2.824 0.28 2.714", "Pt 0.019 -3.322 2.141", "Si -1.124 -3.523 -1.794", "Pt 2.804 0.347 -3.177", "Si 0.988 2.299 3.441", "Si 3.799 -1.496 1.384", "Pt -2.854 0.337 -3.263", "Si 1.813 4.002 0.423"]}, "Pt between the sites": {"place in the crystal, Å": [-1.812, -0.896, -3.432], "nearest atoms, from there": ["Pt 0 0 0", "Si 0.002 2.059 1.02", "Si 0.216 -1.928 1.231", "Si -2.297 -0.036 -0.24", "Si 0.931 -0.057 -2.129", "Pt 2.057 -0.159 1.726", "Pt -1.103 -1.942 -1.515", "Pt -1.097 2.008 -1.467", "Pt -1.044 0.093 2.511", "Pt 1.931 1.835 -0.708", "Pt 1.89 -1.956 -0.678", "Si 3.698 0.023 -0.03", "Pt -0.947 0.045 -3.647", "Si 0.849 -0.047 3.911", "Si -1.963 -3.595 -0.012", "Pt -3.798 -0.045 1.611", "Si 0.803 3.557 -2.003", "Si -1.991 3.656 -0.015", "Si 0.791 -3.631 -1.994", "Pt -3.854 1.773 -0.685", "Pt 1.84 3.535 1.624", "Pt -3.858 -1.873 -0.674", "Si -2.76 -1.799 2.924", "Pt -1.004 -3.601 2.34", "Si -2.787 1.778 2.933", "Si 2.819 1.772 2.951", "Pt 1.862 -3.741 1.62"]}, "a vacancy on the Si site": {"place in the crystal, Å": [-1.8, -2.706, -2.461], "nearest atoms, from there": ["Pt 1.765 0 -1.642", "Pt -1.033 -1.843 1.361", "Pt -1.033 1.843 1.361", "Pt -1.021 0 -2.364", "Pt 1.787 1.832 0.644", "Pt 1.787 -1.832 0.644", "Si -1.86 -1.722 -0.937", "Si -1.86 1.722 -0.937", "Si 2.731 0 1.905", "Si -2.728 0 1.918", "Si 0.757 -1.765 -2.91", "Si 0.757 1.765 -2.91", "Si 0.796 1.786 2.909", "Si 0.796 -1.786 2.909", "Si -0.001 -3.546 0.01", "Si -0.001 3.546 0.01", "Pt -0.997 0 3.603", "Si 3.558 1.777 -0.998", "Si 3.558 -1.777 -0.998", "Pt -3.782 0 -1.651", "Pt -3.76 -1.798 0.618", "Pt -3.76 1.798 0.618", "Pt 1.771 -3.592 -1.64", "Pt 1.771 3.592 -1.64", "Pt -1.014 -3.602 -2.314", "Pt -1.014 3.602 -2.314", "Pt 1.778 0 4.275"]}, "a vacancy on the Pt site": {"place in the crystal, Å": [-2.805, -2.706, -4.782], "nearest atoms, from there": ["Si 0.825 0 2.077", "Si -0.918 -1.583 1.287", "Si -0.918 1.583 1.287", "Si -1.613 0 -1.553", "Si 1.774 -1.787 -0.619", "Si 1.774 1.787 -0.619", "Pt -2.722 0 0.631", "Pt 2.717 0 0.655", "Pt 0.021 1.758 -2.289", "Pt 0.021 -1.758 -2.289", "Pt -0.022 -3.44 0.022", "Pt -0.022 3.44 0.022", "Si 1.014 0 -3.608", "Si 3.769 0 -1.635", "Pt 0.031 -1.791 3.705", "Pt 0.031 1.791 3.705", "Si -3.741 1.813 -0.65", "Si -3.741 -1.813 -0.65", "Si -1.791 3.588 -1.632", "Si -1.791 -3.588 -1.632", "Si 0.987 -3.578 2.335", "Si 0.987 3.578 2.335", "Pt -2.725 -1.797 2.93", "Pt -2.725 1.797 2.93", "Pt -2.753 1.781 -2.958", "Pt -2.753 -1.781 -2.958"]}, "Si on the Pt site": {"place in the crystal, Å": [-2.805, -2.706, -4.782], "nearest atoms, from there": ["Si 0.039 0 0.239", "Si -1.618 0 -1.589", "Si -0.939 -1.822 1.373", "Si -0.939 1.822 1.373", "Pt 2.58 0 0.606", "Si 0.999 0 2.502", "Si 1.804 -1.901 -0.683", "Si 1.804 1.901 -0.683", "Pt -2.77 0 0.651", "Pt 0.014 1.873 -2.338", "Pt 0.014 -1.873 -2.338", "Pt 0.008 -3.609 -0.002", "Pt 0.008 3.609 -0.002", "Si 0.979 0 -3.591", "Si 3.754 0 -1.631", "Pt 0.02 -1.857 3.719", "Pt 0.02 1.857 3.719", "Si -3.741 1.794 -0.637", "Si -3.741 -1.794 -0.637", "Si -1.787 3.607 -1.634", "Si -1.787 -3.607 -1.634", "Pt -2.753 1.782 -2.943", "Pt -2.753 -1.782 -2.943", "Si 1.006 -3.616 2.321", "Si 1.006 3.616 2.321", "Pt -2.753 -1.789 2.964", "Pt -2.753 1.789 2.964"]}, "Pt on the Si site": {"place in the crystal, Å": [-1.8, -2.706, -2.461], "nearest atoms, from there": ["Pt -0.116 0 -0.03", "Si -1.799 -1.59 -0.86", "Si -1.799 1.59 -0.86", "Pt 1.93 0 -1.745", "Pt 1.862 1.864 0.649", "Pt 1.862 -1.864 0.649", "Pt -1.113 -1.942 1.551", "Pt -1.113 1.942 1.551", "Pt -1.033 0 -2.583", "Si 2.739 0 1.908", "Si -2.75 0 1.946", "Si 0.002 -3.511 0.041", "Si 0.813 1.789 2.911", "Si 0.813 -1.789 2.911", "Si 0.002 3.511 0.041", "Si 0.785 -1.756 -2.954", "Si 0.785 1.756 -2.954", "Pt -1.035 0 3.678", "Pt -3.779 0 -1.659", "Si 3.605 1.797 -1.01", "Si 3.605 -1.797 -1.01", "Pt -3.778 -1.798 0.604", "Pt -3.778 1.798 0.604", "Pt -1.023 -3.492 -2.272", "Pt -1.023 3.492 -2.272", "Pt 1.771 -3.603 -1.64", "Pt 1.771 3.603 -1.64"]}}, "run_times": ["PBEsol relaxation of the perfect crystal (8 atoms): 22 s on 8 vCPUs (AMD EPYC).", "PBEsol relaxations from several starts, without symmetry, in the DFT code, 6 runs (63 to 65 atoms): 137 to 938 s each on 16 vCPUs (AMD EPYC).", "PBEsol search for lower electronic states in the DFT code, 6 runs (63 to 65 atoms): 132 to 214 s each on 16 vCPUs (AMD EPYC).", "r²SCAN stresses of the perfect crystal, for its volume, in the DFT code (8 atoms): 45 s on 8 vCPUs (AMD EPYC).", "r²SCAN search for lower electronic states in the DFT code, 6 runs (63 to 65 atoms): 277 to 413 s each on 16 vCPUs (AMD EPYC).", "RPBE stresses of the perfect crystal, for its volume, in the DFT code (8 atoms): 37 s on 8 vCPUs (AMD EPYC).", "RPBE search for lower electronic states in the DFT code, 6 runs (63 to 65 atoms): 141 to 235 s each on 16 vCPUs (AMD EPYC).", "PBEsol relaxation, in which at least one calculation stopped for want of memory, 2 runs: 473 to 584 s each on 16 vCPUs (AMD EPYC).", "PBEsol relaxation, 2 runs (193 atoms): 23 to 30 s each on one H200.", "PBEsol residual resistivity in the DFT code, 16 runs (63 to 193 atoms): 60 to 555 s each on 16 vCPUs (AMD EPYC, Intel Xeon).", "r²SCAN residual resistivity in the DFT code, 6 runs (191 to 193 atoms): 337 to 668 s each on 16 vCPUs (AMD EPYC).", "RPBE residual resistivity in the DFT code, in which at least one calculation stopped for want of memory, 2 runs: 408 to 452 s each on 16 vCPUs (AMD EPYC).", "RPBE residual resistivity in the DFT code, 2 runs (192 to 193 atoms): 20 to 26 s each on one H200.", "LAK stresses of the perfect crystal, for its volume, in the DFT code (8 atoms): 73 s on 8 vCPUs (Intel Xeon).", "LAK residual resistivity in the DFT code, 5 runs (191 to 193 atoms): 364 to 794 s each on 16 vCPUs (AMD EPYC).", "PBEsol+SOC residual resistivity in the DFT code, in which at least one calculation stopped for want of memory, 2 runs: 443 to 623 s each on 16 vCPUs (AMD EPYC).", "PBEsol+SOC residual resistivity in the DFT code, 2 runs (65 atoms): 31 s each on one H200.", "PBEsol single point on the perfect supercell in the DFT code, 2 runs (64 to 192 atoms): 10 to 32 s each on 16 vCPUs (AMD EPYC).", "r²SCAN single point on the perfect supercell in the DFT code (192 atoms): 41 s on 16 vCPUs (AMD EPYC).", "RPBE single point on the perfect supercell in the DFT code (192 atoms): 35 s on 16 vCPUs (AMD EPYC).", "PBEsol stresses of the perfect crystal, for its volume, in the DFT code (8 atoms): 42 s on 8 vCPUs (AMD EPYC).", "RPBE residual resistivity in the DFT code, 4 runs (191 to 193 atoms): 287 to 548 s each on 16 vCPUs (AMD EPYC).", "PBEsol relaxation, 4 runs (191 to 192 atoms): 243 to 467 s each on 16 vCPUs (AMD EPYC, Intel Xeon).", "PBEsol+SOC residual resistivity in the DFT code, 4 runs (63 to 64 atoms): 396 to 415 s each on 16 vCPUs (AMD EPYC).", "LAK residual resistivity in the DFT code, in which at least one calculation stopped for want of memory: 285 s on 16 vCPUs (AMD EPYC).", "LAK residual resistivity in the DFT code (191 atoms): 28 s on one H200."]}